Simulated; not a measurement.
{"property": "XPS core-level shifts at a defect", "host": "wurtzite AlN", "formula": "AlN", "space_group": "P6_3mc", "defect": "N on a site of Al", "symbol": "N_Al(+2)", "charge": 2, "series": ["Core-level shifts of the host's atoms around native defects in wurtzite AlN"], "method": "Every value is calculated by DFT, and not measured, in the plane-wave PAW program VASP 6.6.1. The cell has 160 sites, on a lattice from r²SCAN in our DFT code, with one mean-value k-point, a cutoff of 410 eV and the PAW files Al_GW and N. The start is the lowest state of this charge in an earlier search of many sites, shapes and spins, in r²SCAN and HSE06. Its relaxation is in the meta-GGA r²SCAN, as a closed shell. That state's bonds, charges and core levels are used to choose at most three atoms, within 5.5 Å of the defect. On that structure, r²SCAN, the screened hybrid HSE06 and the GGA PBEsol give each one's binding energy as the difference of two total energies (ΔSCF), without and with a whole core hole. Its electron leaves the cell, the valence electrons relax, and the atoms and the other core electrons are held. The hole has no spin, and there is no spin–orbit coupling. Such an energy holds a constant of the PAW file, so only its shift is given, from a reference in the same supercell. Our own code aligns each cell with the perfect one by its far atoms' core levels, and takes out the potential of a charged defect's images, as Kumagai and Oba's point charges (Phys. Rev. B 89, 195205) in the crystal's calculated static permittivity. Bader charges are from critic2, with the smooth valence density summed in the whole density's basins, so they can differ from all-electron ones. The warm-ups start from neutral atoms' density, which in a charged cell draws a harmless warning from VASP's mixer (BRMIX).", "definitions": "A positive shift is to a higher binding energy. It's that between two peaks of one sample, with one Fermi level, in the limit of few defects. A defect that moves the Fermi level also moves all the peaks together, which isn't counted. A charged defect's own potential is counted, with no screening by free carriers or by a nearby defect of the other sign. The initial-state part is from the Kohn–Sham core level in the ground state, and the screening part is the rest, which is negative where the electrons screen the hole better than at the reference. The final state is the one that an SCF with a closed shell reached, and there are no satellites, widths or intensities. Few atoms lie beside a dilute defect, so a shift doesn't show that its peak could be seen. A small v is a vacancy.", "lab_check": "This method missed its lab check, whose mark was a mean miss of 25%. On 36 shifts of a host's atom with one or two known bonds changed, r²SCAN's mean miss was 0.63 eV, or 56% of the measured shifts' mean size (59% in HSE06 and 52% in PBEsol). Of the 34 that were measured at 0.3 eV or more, it gave 33 the right sign and 1 almost no shift, but it gave the smaller shift of Si–H in silicon the wrong sign. All are lines of O, C, Si, Ge or As, so no metal's line was checked, and none was measured at a lone defect in a bulk crystal. They are of the same bond at a surface, at an interface or in a film, where its strain, screening and charge differ. Our shift was too large in 13 of the 14 where our defect was charged (mostly O–H), and too small in 15 of the 22 where it was neutral. On 6 shifts between two forms of a guest, mostly in heavily doped or implanted samples, r²SCAN's mean miss was 2.55 eV (89%), with every sign right. Most of that miss is from two shifts in SiO₂ between forms of opposite charge, which it made about 2.5 times too large.", "known_error": "In our tests in r²SCAN, a cell about twice as large moved 35 shifts at 16 charged defects by a mean 0.02 eV (1.5% of their mean size) and at most 0.08, and 12 shifts at 6 neutral ones by a mean 0.04 eV (6%) and at most 0.15, at a deep defect in silicon. A cutoff of 600 eV with harder PAW files for the light elements moved 20 shifts by a mean 0.01 eV (0.7%). Like atoms' core levels in the perfect cells differ by up to 0.04 eV, and mostly by under 0.01, so a shift of under 0.1 eV means little. Searching 47 defects again, with three times the random moves, found a state that was over 0.1 eV lower at 5 of their 154 stable charges (3%), all in oxides.", "notes": ["In our tests on a few gas molecules, the frozen core of this PAW file for Al put two Al 2p shifts a mean 0.15 eV (12%) off all-electron ΔSCF's in PySCF."], "lines": [{"line": "N 1s", "atom": "N1", "which": "part of the defect itself, on no site of N's own or sharing one", "neighbours_in_r²SCAN": "4 N at 1.57 to 1.58 Å", "Bader_charge_in_r²SCAN_e": 0.14, "against": "the line of N in the perfect crystal", "shift_eV": {"r²SCAN": 8.6, "HSE06": 8.77, "PBEsol": 8.41}, "agreement_between_methods": "The three methods agree on the sign. They span 0.36 eV, or 4% of their mean size.", "parts_in_r²SCAN_eV": {"initial_state": 9.42, "screening": -0.82}, "alignment_and_images_included_in_r²SCAN_eV": 0.77, "reference_sites_in_r²SCAN": [{"neighbours": "4 Al at 1.89 to 1.90 Å", "Bader_charge_e": -2.4}]}, {"line": "Al 2p", "atom": "Al17", "which": "of the Al at and around the defect, the one with the largest initial-state shift, which is on or near a site of its own, 3.1 Å from the nearest part of the defect", "neighbours_in_r²SCAN": "4 N at 1.85 to 2.05 Å", "Bader_charge_in_r²SCAN_e": 2.39, "against": "the line of Al in the perfect crystal", "shift_eV": {"r²SCAN": 1.23, "HSE06": 1.26, "PBEsol": 1.19}, "agreement_between_methods": "The three methods agree on the sign. They span 0.07 eV, or 6% of their mean size.", "parts_in_r²SCAN_eV": {"initial_state": 1.25, "screening": -0.02}, "alignment_and_images_included_in_r²SCAN_eV": 0.72, "reference_sites_in_r²SCAN": [{"neighbours": "4 N at 1.89 to 1.90 Å", "Bader_charge_e": 2.4}]}], "structure_in_r²SCAN": {"shape": "One N lies on a 4-fold site of Al, with 4 N at 1.57 to 1.58 Å.", "largest_force_eV_per_Å": 0.02, "triplet_above_the_closed_shell_at_this_structure_and_k_point_eV": 3.36, "nearest_and_most_shifted_atoms": {"columns": "atom, x, y and z (Å from the defect's middle), Bader charge (e), and initial-state shift (eV; Al 2p and N 1s) from its own site in the perfect crystal, or for one of the defect's own atoms from its reference", "rows": ["N1 0.000 0.000 0.000 +0.14 +9.42", "N2 0.000 1.484 -0.516 -1.47 +3.37", "N3 0.000 -0.001 1.574 -1.48 +3.30", "N4 1.288 -0.744 -0.515 -1.48 +3.37", "N5 -1.288 -0.745 -0.516 -1.48 +3.37", "Al6 1.584 -0.914 2.417 +2.39 +1.19", "Al7 -1.584 -0.914 2.417 +2.39 +1.20", "Al8 0.000 1.828 2.419 +2.39 +1.19", "Al9 1.504 -0.868 -2.538 +2.39 +1.14", "Al10 0.000 1.735 -2.539 +2.39 +1.13", "Al11 -1.505 -0.869 -2.538 +2.39 +1.14", "Al12 -1.596 2.644 0.012 +2.39 +1.22", "Al13 1.596 2.646 0.012 +2.39 +1.23", "Al14 1.494 -2.706 0.015 +2.39 +1.22", "Al15 -1.495 -2.707 0.014 +2.39 +1.22", "Al16 3.098 0.058 0.011 +2.39 +1.25", "Al17 -3.098 0.056 0.011 +2.39 +1.25"]}, "primitive_cell_Å": ["3.1071 0.0000 0.0000", "-1.5536 2.6908 0.0000", "0.0000 0.0000 4.9789"], "supercell_matrix": [[-4, 0, 0], [1, -2, 2], [2, 5, 0]], "nearest_image_Å": 12.4}, "run_times": ["r²SCAN relaxation in VASP, with core levels and a triplet's single point (160 atoms): 722 s on 16 vCPUs (AMD EPYC).", "r²SCAN relaxation of the perfect cell in VASP, with core levels (160 atoms): 205 s on 16 vCPUs (AMD EPYC).", "r²SCAN single point in VASP, and its Bader charges in critic2, 2 runs (160 atoms): 245 to 315 s each on 16 vCPUs (AMD EPYC).", "r²SCAN single points without a core hole and with each, in VASP, from a semilocal warm-up, 3 runs (160 atoms): 252 to 589 s each on 16 vCPUs (AMD EPYC).", "HSE06 single point without a core hole, in VASP, from a semilocal warm-up, 2 runs (160 atoms): 627 to 901 s each on 16 vCPUs (AMD EPYC, Intel Xeon).", "HSE06 single point with a core hole, in VASP, from a semilocal warm-up, 4 runs (160 atoms): 383 to 459 s each on 16 vCPUs (AMD EPYC, Intel Xeon).", "PBEsol single points without a core hole and with each, in VASP, from a semilocal warm-up, 3 runs (160 atoms): 89 to 152 s each on 16 vCPUs (AMD EPYC, Intel Xeon).", "PBEsol single point without a core hole, in VASP, from a semilocal warm-up (160 atoms): 59 s on 16 vCPUs (Intel Xeon)."]}